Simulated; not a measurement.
{"subject": "SnO₂ with S on 2.08% of the O sites (1.1×10²¹ cm⁻³)", "series": ["Dopants on 2.08% of the O sites of SnO₂ (1.1×10²¹ cm⁻³)", "S on O in SnO₂"], "host": {"name": "SnO₂", "space_group": "P4_2/mnm", "conventional_vectors_ang": {"a": [4.759, 0.0, 0.0], "b": [0.0, 4.759, 0.0], "c": [0.0, 0.0, 3.201]}, "about": "Its lattice was relaxed beforehand in our DFT code, with r²SCAN.", "conduction_edge_at": "Γ", "valence_edge_at": "Γ"}, "cell": {"about": "One neutral dopant in a periodic cell with the undoped lattice, so the dopants form an ordered array, all of them substitutional, with no pairs, clusters or compensating defects. It doesn't show whether so much can be dissolved, or how much of it would be active in a real sample. In particular, one neutral dopant can't form a negative DX centre by taking another's electron.", "formula": "Sn24O47S", "nearest_dopants_apart_ang": 9.5, "vectors_ang": [[0.0, 9.519, 0.0], [-9.519, 0.0, 0.0], [4.759, 4.759, 9.603]]}, "structure": {"method": "r²SCAN in VASP 6.6.1 (our patched build), on a k-mesh of 3×3×3, through Γ, with our own optimiser. PBEsol first relaxed 6 starts with no symmetry in a cell of 72 atoms: the dopant on its site, with its neighbours moved out or in, with a bond broken in either of two ways, and shaken. r²SCAN then relaxed the lowest few there, each with the symmetry that it nearly had, and the best once more with no symmetry and a bond stretched. A form with less symmetry is taken only if it's lower by about 0.03 eV. In r²SCAN, a dopant whose valence differs from the replaced atom's began with a moment, and unless one is given lost it, or was lower without it. A hybrid's own relaxation, which wasn't run, might trap a carrier that this leaves free.", "site": "O site, beside 3 Sn", "point_group": "m", "keeps_the_site's_symmetry": false, "dopant's_move_ang": 0.47, "bonds_ang": ["Sn 2.303", "Sn 2.339", "Sn 2.339"], "the_replaced_atom's_bonds_ang": ["Sn 2.058", "Sn 2.067", "Sn 2.067"], "atoms_near_the_dopant_ang": ["S 0.000 0.000 0.000", "Sn -1.958 -1.213 0.000", "Sn 0.756 1.428 1.692", "Sn 0.756 1.428 -1.692", "O 1.587 2.320 0.000", "O 2.276 -0.025 1.651", "O 2.276 -0.025 -1.651", "O -0.931 -2.131 1.622", "O -0.931 -2.131 -1.622", "O 1.599 -2.536 0.000", "O -2.697 -0.176 1.620", "O -2.697 -0.176 -1.620", "Sn 3.034 -1.044 0.000", "O -0.226 0.382 -3.214", "O -0.226 0.382 3.214", "O -0.786 2.785 1.611", "O -0.787 2.785 -1.611", "Sn -1.712 -1.071 -3.196", "Sn -1.712 -1.071 3.196", "Sn 0.646 -3.450 1.603", "Sn 0.646 -3.450 -1.603", "O -3.169 2.231 0.000", "Sn -1.722 3.690 0.000"], "other_forms": [{"energy_over_it_eV": 0.07, "site": "O site, beside 3 Sn", "point_group": "mm2", "keeps_the_site's_symmetry": true, "dopant's_move_ang": 0.08, "bonds_ang": ["Sn 2.282", "Sn 2.312", "Sn 2.312"]}], "notes": ["Another site or form lies close, and the other methods might prefer it."]}, "lattice_strain": {"method": "r²SCAN in VASP 6.6.1 (our patched build): the doped cell's stress, less the undoped cell's and corrected for the plane waves' cutoff and the forces left on its atoms, over the host's stiffness. This is the strain that would free the cell, to first order, averaged over the dopant's orientations. It includes the free carriers' own effect. The bands below are at the undoped lattice, and the gap's further change is the undoped host's under this strain, in r²SCAN.", "known_error": "Against measured lattices, for 17 dopants in Si, Ge, diamond, GaAs, GaSb and two oxides, the median error in the strain over the dopants' density was 0.25 Å³, or 9%, with every sign right, which passed our check. In those oxides, Nb's in SrTiO₃ was 1% too large, and Sn's in In₂O₃ 37% too small. It has no layered host.", "mean_linear_strain_percent": 0.494, "by_axis_percent": {"across c": 0.57, "along c": 0.342}, "linear_strain_over_the_dopants'_density_ang3": 4.3, "gap's_further_change_eV": -0.166}, "bands": {"method": "Each method is a self-consistent run in VASP 6.6.1 (our patched build) on the structure above, with a Gaussian smearing of 0.08 eV and no spin–orbit coupling. Our own script unfolds its orbitals by projecting them on the host's Bloch states. A doped cell's band edge is where most of the weight of the host's edge state has gone, so the dopant's own states may lie in the gap beyond it. Where the dopant splits degenerate states, an edge or valley is the mean of those that fold onto one k-point of the cell. Changes are from the same cell with no dopant, and an edge's own shift is against the mean potential at the cores of the host's atoms beyond the dopant's neighbours. A share on an atom is that of the weight within all the atoms' spheres. Carriers count as free where over half of their orbital (or 35%, if that gives a whole number of them) lies on the host's few states nearest the edge, or nearly all on its nearest dozen, and the edge itself holds some. Two filled orbitals that share one such state evenly count as one. The plane waves reach 430 eV, with the PAW files O_GW, S_GW and Sn_d. The array folds host states near the conduction edge onto each other, and the dopant's self-consistent potential mixes them. The scattering potential is the root-mean-square matrix element between those that first become nearly level, about 1.50 eV from the edge and 0.65 Å⁻¹ apart, times the cell's volume. Where a second band is nearly level at the same wavevector, the mean includes the element with it too, which may be zero by symmetry. In the Born approximation the rate of scattering between them goes as its square. It isn't a mobility, and says nothing of scattering between other states. It's left out where the dopant mixes them strongly with further levels. Levels are from the doped cell's valence edge, and their ranges are over the k-points that were run. The dopant's own are the states with over a quarter of their weight on it, within the energies that were looked at. For these levels, an edge that isn't well defined is taken as the undoped cell's, aligned by the potential at the cores, or, in a cell with no free carriers or partly filled band, as its lowest empty level, if that is higher.", "known_error": "For 11 isovalent dopants in tetrahedral hosts and In₂O₃, HSE06's change of gap, with the lattice free, always had the measured sign, and a median error of 0.02 eV, or 18% (15 to 34% in the meta-GGAs). It missed our check on the differences between one host's dopants. In our tests on F in ZnO and Al in Si, a cutoff of 620 eV with finer grids moved the meta-GGAs' change of gap, Fermi level and mass by at most 1%. For Al in 54 atoms of Si, a finer k-mesh moved HSE06's by 3%, 1% and under 1%. The array's shape matters. For 147 dopants in two shapes of cell, scaled to one concentration, r²SCAN's change of gap differed by a median of 0.012 eV (28% of it), and for one in ten by over 0.04 eV, or more than its own size.", "HSE06, a screened hybrid": {"k_mesh": "2×2×2, shifted off Γ", "spin": "It was run without spin.", "outcome": "It gives no free carriers.", "undoped_gap_eV": 2.828, "gap_change_eV": 0.196, "conduction_edge": {"shift_eV": 0.109, "weight_kept_percent": 98, "on_the_dopant_percent": 1.5}, "valence_edge": {"shift_eV": -0.087, "weight_kept_percent": 83, "on_the_dopant_percent": 2.4, "split_between": [{"shift_eV": -0.087, "weight_percent": 83}, {"shift_eV": 0.593, "weight_percent": 10}]}, "gap_between_the_cell's_filled_and_empty_bands_at_the_k_points_run_eV": 2.343, "conduction_band_at_the_level_that_one_electron_for_each_dopant_would_reach": {"slope_over_the_undoped_band's": 1.0, "with_only_the_seven_nearest_put_down_to_the_array": 1.0, "with_the_array's_own_slowing": 0.99, "weight_kept_percent": 96, "on_the_dopant_percent": 1.6, "mostly_in_its_shell": "p", "on_the_replaced_atom_when_undoped_percent": 0.9}, "scattering_potential_for_electrons_eV_ang3": 22.0, "impurity_bands_in_the_gap": [{"mean_eV": 0.1, "range_eV": [0.06, 0.17], "filled_percent": 100, "on_the_dopant_percent": 23, "on_its_neighbours_percent": 9, "can_hold_electrons": 4}, {"mean_eV": 0.66, "range_eV": [0.63, 0.68], "filled_percent": 100, "on_the_dopant_percent": 50, "on_its_neighbours_percent": 3, "can_hold_electrons": 2}], "dopant's_own_levels": [{"shell": "p", "lies": "in the gap", "mean_eV": 0.66, "range_eV": [0.63, 0.68], "filled_percent": 100, "on_the_dopant_percent": 50}], "energies_looked_at_eV": [-1.2, 6.5], "notes": ["The cell's own gap is narrower than that between these edges, since other states lie between them."]}, "r²SCAN, a meta-GGA": {"k_mesh": "4×4×4, shifted off Γ", "spin": "It was run without spin.", "outcome": "It gives no free carriers.", "undoped_gap_eV": 1.787, "conduction_edge": {"shift_eV": 0.111, "weight_kept_percent": 97, "on_the_dopant_percent": 1.7}, "valence_edge": {"note": "It isn't well defined, since the dopant spreads its weight over levels that lie well apart.", "split_between": [{"shift_eV": -0.111, "weight_percent": 74}, {"shift_eV": 0.342, "weight_percent": 19}]}, "gap_between_the_cell's_filled_and_empty_bands_at_the_k_points_run_eV": 1.557, "conduction_band_at_the_level_that_one_electron_for_each_dopant_would_reach": {"slope_over_the_undoped_band's": 1.0, "with_only_the_seven_nearest_put_down_to_the_array": 0.99, "with_the_array's_own_slowing": 0.99, "weight_kept_percent": 96, "on_the_dopant_percent": 1.7, "mostly_in_its_shell": "p", "on_the_replaced_atom_when_undoped_percent": 1.0}, "scattering_potential_for_electrons_eV_ang3": 19.0, "impurity_bands_in_the_gap": [{"mean_eV": 0.31, "range_eV": [0.27, 0.34], "filled_percent": 100, "on_the_dopant_percent": 45, "on_its_neighbours_percent": 3, "can_hold_electrons": 2}], "dopant's_own_levels": [{"shell": "p", "lies": "in the gap", "mean_eV": 0.31, "range_eV": [0.27, 0.34], "filled_percent": 100, "on_the_dopant_percent": 45}], "energies_looked_at_eV": [-1.3, 5.4]}, "TASK, a meta-GGA made for band gaps": {"k_mesh": "4×4×4, shifted off Γ", "spin": "It was run without spin.", "outcome": "It gives no free carriers.", "undoped_gap_eV": 2.653, "conduction_edge": {"shift_eV": 0.104, "weight_kept_percent": 98, "on_the_dopant_percent": 1.5}, "valence_edge": {"note": "It isn't well defined, since the dopant spreads its weight over levels that lie well apart.", "split_between": [{"shift_eV": -0.108, "weight_percent": 75}, {"shift_eV": 0.393, "weight_percent": 18}]}, "gap_between_the_cell's_filled_and_empty_bands_at_the_k_points_run_eV": 2.363, "conduction_band_at_the_level_that_one_electron_for_each_dopant_would_reach": {"slope_over_the_undoped_band's": 1.0, "with_only_the_seven_nearest_put_down_to_the_array": 1.0, "with_the_array's_own_slowing": 0.99, "weight_kept_percent": 96, "on_the_dopant_percent": 1.7, "mostly_in_its_shell": "p", "on_the_replaced_atom_when_undoped_percent": 0.9}, "scattering_potential_for_electrons_eV_ang3": 23.0, "impurity_bands_in_the_gap": [{"mean_eV": 0.36, "range_eV": [0.33, 0.39], "filled_percent": 100, "on_the_dopant_percent": 46, "on_its_neighbours_percent": 3, "can_hold_electrons": 2}], "dopant's_own_levels": [{"shell": "p", "lies": "in the gap", "mean_eV": 0.36, "range_eV": [0.33, 0.39], "filled_percent": 100, "on_the_dopant_percent": 46}], "energies_looked_at_eV": [-1.3, 6.3]}, "LAK, a meta-GGA made for gaps and bonding": {"k_mesh": "4×4×4, shifted off Γ", "spin": "It was run without spin.", "outcome": "It gives no free carriers.", "undoped_gap_eV": 2.197, "conduction_edge": {"shift_eV": 0.111, "weight_kept_percent": 98, "on_the_dopant_percent": 1.4}, "valence_edge": {"note": "It isn't well defined, since the dopant spreads its weight over levels that lie well apart.", "split_between": [{"shift_eV": -0.117, "weight_percent": 71}, {"shift_eV": 0.313, "weight_percent": 22}]}, "gap_between_the_cell's_filled_and_empty_bands_at_the_k_points_run_eV": 1.995, "conduction_band_at_the_level_that_one_electron_for_each_dopant_would_reach": {"slope_over_the_undoped_band's": 1.0, "with_only_the_seven_nearest_put_down_to_the_array": 0.99, "with_the_array's_own_slowing": 0.99, "weight_kept_percent": 96, "on_the_dopant_percent": 1.5, "mostly_in_its_shell": "p", "on_the_replaced_atom_when_undoped_percent": 0.9}, "scattering_potential_for_electrons_eV_ang3": 16.0, "impurity_bands_in_the_gap": [{"mean_eV": 0.27, "range_eV": [0.24, 0.31], "filled_percent": 100, "on_the_dopant_percent": 44, "on_its_neighbours_percent": 3, "can_hold_electrons": 2}], "dopant's_own_levels": [{"shell": "p", "lies": "in the gap", "mean_eV": 0.27, "range_eV": [0.24, 0.31], "filled_percent": 100, "on_the_dopant_percent": 44}], "energies_looked_at_eV": [-1.3, 5.8]}, "agreement": "The methods agree on the number of free carriers."}, "run_times": ["PBEsol relaxation of a doped cell in VASP, 6 runs (72 atoms): 530 to 679 s each on 8 vCPUs (AMD EPYC, Intel Xeon).", "r²SCAN relaxation of a doped cell in VASP, 3 runs (72 atoms): 751 to 2,542 s each on 32 vCPUs (AMD EPYC, Intel Xeon).", "r²SCAN stress of the doped cell in VASP (72 atoms): 1,131 s on 32 vCPUs (AMD EPYC).", "r²SCAN stress of the undoped cell in VASP (72 atoms): 1,057 s on 32 vCPUs (AMD EPYC).", "r²SCAN bands of the doped cell in VASP (72 atoms): 1,512 s on 32 vCPUs (Intel Xeon).", "r²SCAN bands of the undoped cell in VASP (72 atoms): 1,164 s on 32 vCPUs (AMD EPYC).", "TASK bands of the doped cell in VASP (72 atoms): 1,042 s on 32 vCPUs (AMD EPYC).", "TASK bands of the undoped cell in VASP (72 atoms): 666 s on 32 vCPUs (AMD EPYC).", "LAK bands of the doped cell in VASP (72 atoms): 864 s on 32 vCPUs (Intel Xeon).", "LAK bands of the undoped cell in VASP (72 atoms): 1,071 s on 32 vCPUs (Intel Xeon).", "HSE06 bands of the doped cell in VASP (72 atoms): 8,323 s on 32 vCPUs (AMD EPYC).", "HSE06 bands of the undoped cell in VASP (72 atoms): 6,934 s on 32 vCPUs (AMD EPYC)."]}